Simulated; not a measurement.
{"formula": "Ag4TeS5", "space_group": "I4/m", "property": "lattice thermal conductivity", "of": {"temperature_K": 600}, "method": {"name": "the phonons' Boltzmann equation with three-phonon, four-phonon and isotope scattering but none by electrons, and wave-like tunnelling between branches, on forces from r²SCAN", "program": "The DFT code, phono3py 4.13 and FourPhonon 1.3, with our own scripts for the force constants", "known_error": "In our tests near 300 K, some in PBEsol, crystals that were too anharmonic for this method or had imaginary modes came out at 0.3 to 4 times the measured value."}, "notes": ["The crystal is taken as perfectly ordered, and any mixing of its elements on one kind of site, as in a solid solution, would usually lower the conductivity, and greatly if their masses differ widely.", "In r²SCAN the crystal has no gap, or one of under 0.1 eV. Heat that electrons carry, which is most of a good metal's, is left out, and so is their scattering of phonons. In our test, InAs, InSb and black phosphorus, whose calculated gaps are under 0.1 eV, came within 13% of their measured conductivities. Cu, TiC and θ-TaN came within 15% of the lattice's part in published calculations that have that scattering, but W was 4 times as high. Al was about 2 to 3.5 times as high as published even without it. TiN, HfN, TaC and NbC, which were checked for their high values, were 4 to 9 times as high as published lattice parts.", "An element's sites are numbered in the order in which the structure lists them.", "The supercells' electrons are smeared by 0.2 eV, which weakens any anomaly that comes from the Fermi surface.", "Wavevectors q are in the reciprocal axes of the conventional cell. After ≡ comes the shortest equivalent one.", "The values leave out spin–orbit coupling."], "caution": "Some of these results are doubtful; see the notes after them.", "structure": {"cell": {"a": 8.588, "c": 5.276}, "sites": [["Ag", "8h", 0.2035, 0.3986, 0], ["Te", "2a", 0, 0, 0], ["S", "2b", 0, 0, 0.5], ["S", "8h", 0.0832, 0.7061, 0]], "relaxed_in": "r²SCAN", "starting_structure": "a calculated one from the Alexandria database"}, "values": {"conductivity_W_per_m_K": null}, "ground_state": {"method": "r²SCAN", "program": "dft", "energy_above_hull_meV_per_atom": 56, "magnetic_order": "none"}, "notes_on_the_results": {"notes": ["The conductivity isn't settled, since in displacements as large as thermal motion's at 600 K the cubic forces are 36.3% of the harmonic ones, and we trust force constants of the lattice at rest only up to 30%. The fitted force constants give no imaginary phonon.", "Its phonons' widths are on average 38.1% of their frequencies, counting none as over 100%, where we trust this perturbation theory only up to 8%. The solution itself came to 0.76 W/(m K), as a mean over directions. That and the figures below may be far off, and count as no values. In our tests, crystals that were too anharmonic mostly came out at 0.4 to 0.9 times their measured conductivities, but CuI at 4 times. The force constants were fitted to the forces in 128 randomly displaced supercells, without the long-range forces of Born charges, which need a gap.", "By direction, the solution came to 0.65 W/(m K) in the plane of a and b, and 0.98 along c.", "The heat capacity is 2.11 MJ/(m³ K). In displacements as large as classical thermal motion's, the cubic forces are 36% of the harmonic ones. The strongest bonds set that figure, which says little of a loosely held atom. Over all the modes, most of which carry little heat, the phonons' widths are on average 38.1% of their frequencies. Four-phonon collisions make 23% of the scattering of those that carry the heat.", "Half of the heat is carried by phonons below 69 cm⁻¹, and nine tenths below 181, in a spectrum that reaches 247. Half is carried by free paths of over 0.40 nm, in modes that hold 7.6% of the heat capacity. Half is carried by phonons that are faster than 1.7 km/s, and half by those that live longer than 0.24 ps. These medians follow whichever modes still carry the heat, so more scattering can raise them.", "By frequency, in steps of 25 cm⁻¹ from zero, the shares of the heat are 24, 17, 12, 15, 6, 8, 6, 7 and 5%, with 1% above 225. By branch, counted from the lowest at each wavevector, the first 6 carry 26, 15, 4, 2, 2 and 2%, and the other 24 together 50%.", "These are the 8 modes with the largest shares of the heat on this mesh of 882 wavevectors, each with its number of equivalent wavevectors, its frequency, speed and lifetime, and their joint share: branch 1 at q = (1/7, 0, 1/9), ×8, 16 cm⁻¹, 1.7 km/s, 7.3 ps, 3.3%; branch 1 at q = (0, 0, 1/9), ×2, 12 cm⁻¹, 1.8 km/s, 17 ps, 2.6%; branch 2 at q = (0, 0, 1/9), ×2, 12 cm⁻¹, 1.8 km/s, 17 ps, 2.6%; branch 1 at q = (1/7, 1/7, 0), ×4, 14 cm⁻¹, 1.7 km/s, 13 ps, 2.6%; branch 1 at q = (1/7, 0, 0), ×4, 10 cm⁻¹, 1.7 km/s, 9.3 ps, 2.0%; branch 1 at q = (1/7, 1/7, 1/9), ×8, 19 cm⁻¹, 1.7 km/s, 3.8 ps, 1.5%; branch 2 at q = (1/7, 0, 1/9), ×8, 19 cm⁻¹, 2.2 km/s, 2.0 ps, 1.5%; branch 1 at q = (2/7, 1/7, 1/9), ×8, 24 cm⁻¹, 1.6 km/s, 4.5 ps, 1.2%. The modes nearest Γ also stand for the longer waves that the mesh misses, so their shares, and those of the lowest frequencies, depend on the mesh. The four-phonon rates are sampled at random, so the lifetime and share of a mode that is scattered mostly that way can be far off.", "It would be 17% higher without four-phonon scattering, the same with one isotope of each element, and 5% lower by relaxation times, which treat every collision as resisting the flow. Tunnelling between modes gives 68% of it, or 0.52 W/(m K), which is left out of the shares of the heat above. Our own correction for the longest sound waves, which phono3py's mesh samples poorly, gives 3% of the conductivity. In grains of 100 nm, whose walls scatter every phonon, it is 0.76 W/(m K), or 100% as much. Of the heat in those grains, tunnelling aside, half is carried below 73 cm⁻¹ and nine tenths below 182, and the lowest three branches carry 42%. With the bulk crystal's tunnelling, the conductivity within such a grain is 0.65 W/(m K) along a, 0.65 along b and 0.97 along c. Tunnelling isn't calculated again for the mean values without four-phonon scattering, with one isotope of each element and in grains, but is held at 0.52 W/(m K).", "By the fitted force constants, the lowest optical mode at Γ is 63 cm⁻¹, moving the atoms mostly along c, with 64% of its kinetic energy on S (63% on S1), 20% on Te and 16% on Ag; and the lowest mode of the waves that double the cell, at the zone-boundary point q = (0, 0, 1) ≡ (1, 0, 0), is 5 cm⁻¹, moving the atoms mostly along c, with 86% of its kinetic energy on S (85% on S1) and 14% on Te. Under 40 cm⁻¹ the fit can be off by tens of cm⁻¹, and can hide a weak instability.", "At 600 K its phonons are strongly damped. Heat then also shifts their frequencies, which is left out, and can change the value by a third or more.", "A separate calculation of its harmonic spectrum, by frozen waves, found no imaginary mode at its own wavevectors."]}, "run_times": {"this_property": ["Drawing of randomly displaced supercells: 1 s on 4 vCPUs (Intel Xeon).", "r²SCAN single point, 132 runs: from 14 s (30 atoms, 3×3×3 k-mesh) to 78 s (50 atoms, 4×4×4 k-mesh) on 16 vCPUs (AMD EPYC), summing to 65 min.", "phono3py and FourPhonon, phonon Boltzmann transport with three-phonon scattering and randomly sampled four-phonon processes, after a fit of force constants to given forces (10 atoms, 882 three-phonon q-points): 3.0 min on 16 vCPUs (Intel Xeon).", "Together these used 18 vCPU-hours."]}}